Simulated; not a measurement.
{"formula": "CoMn5Se12", "space_group": "C2/m", "property": "relaxed structure and formation energy", "method": {"name": "r²SCAN+rVV10", "program": "dft", "known_error": "On layered crystals in our tests, it missed measured formation enthalpies by 0.08 eV per atom and volumes by 1.9% on average. Its competing phases and elements may have used any of our builds. Put on one zero, their energies agreed within 0.13 meV per atom in nine of ten, but about one magnetic run in fifty ended in another state."}, "notes": ["A learned potential took the relaxation's first steps, and DFT finished it. No distortion of lower symmetry was looked for, except any that an order of spins or orbitals brings, so the crystal may be unstable against one.", "The hull is built from a list of measured and predicted phases of these elements, in the same method. Most of those were relaxed by a learned potential and then loosely by DFT, which in a few left the potential's cell as it was.", "In our tests the cohesive energies of 22 transition metals missed by 0.4 eV per atom on average, and a compound carries its elements' errors in proportion.", "The states at the Fermi level are averaged over about 0.1 eV.", "A label such as Mn1 counts that element's sites, in the structure's order.", "Our list of phases has no other structure of this formula, so none was compared.", "Without a U, r²SCAN+rVV10 can turn an insulating sulfide or selenide with moments into a metal, as r²SCAN did GaV₄S₈ in our tests, though most such metals had no gap in HSE06 either.", "r²SCAN+rVV10 can give a metal moments that are too large, or that the real one lacks, and can choose the wrong order."], "values": {"formation_energy_eV_per_atom": -0.613, "energy_above_hull_meV_per_atom": 19, "cohesive_energy_eV_per_atom": 3.65, "band_gap_eV": 0.0, "states_at_fermi_level_per_eV_per_atom": 0.28, "unenhanced_sommerfeld_coefficient_mJ_per_K2_per_mol_of_atoms": 0.65, "density_g_per_cm3": 5.73, "volume_Å3_per_atom": 20.61, "magnetic_order": "ferromagnetic", "kind_of_order_is_decided_in_this_method": true, "net_moment_μB_per_formula_unit": 14.4, "dimensions_of_bonding": 2, "is_polar": false, "nearest_neighbours_Å": {"Co–Se": 2.39, "Mn–Se": 2.47}, "neighbours": {"Co": "6 Se at 2.39 Å [CoSe₆ octahedron]", "Mn1, Mn2 and Mn3": "6 Se at 2.47 Å [MnSe₆ octahedron, angles 85 to 93°]", "Se1 and Se4": "3 Mn at 2.47 Å", "Se2 and Se3": "1 Co at 2.39 Å and 2 Mn at 2.47 Å"}, "shortest_distances_of_other_pairs_Å": {"Mn–Mn": 3.53, "Co–Mn": 3.53}, "lowest_mixture_of_other_formulas": [{"formula": "MnSe2", "space_group": "P-3m1", "share_of_atoms": 0.833, "formation_energy_eV_per_atom": -0.685, "structure_is_by_analogy": true}, {"formula": "CoSe2", "space_group": "Pnnm", "share_of_atoms": 0.167, "formation_energy_eV_per_atom": -0.363, "structure_is_from": "the Materials Project"}], "energy_above_that_mixture_meV_per_atom": 19}, "structure": {"cell": {"a": 6.115, "b": 10.595, "c": 11.629, "beta": 100}, "sites": [["Co", "2a", 0, 0, 0], ["Mn", "2d", 0, 0.5, 0.5], ["Mn", "4g", 0, 0.3333, 0], ["Mn", "4h", 0, 0.1666, 0.5], ["Se", "4i", 0.2071, 0, 0.6224], ["Se", "4i", 0.3624, 0, 0.1176], ["Se", "8j", 0.1229, 0.1617, 0.8824], ["Se", "8j", 0.207, 0.3333, 0.6224]], "relaxed_in": "r²SCAN+rVV10", "before_relaxation": {"source": "a guess, made by putting other elements into another crystal's structure, and relaxing or resizing it with learned potentials", "space_group": "C2/m", "cell": {"a": 6.052, "b": 10.474, "c": 12.936, "beta": 99.03}, "sites": [["Co", "2a", 0, 0, 0], ["Mn", "2d", 0, 0.5, 0.5], ["Mn", "4g", 0, 0.3334, 0], ["Mn", "4h", 0, 0.1666, 0.5], ["Se", "4i", 0.2045, 0, 0.6121], ["Se", "4i", 0.3584, 0, 0.1075], ["Se", "8j", 0.1253, 0.1614, 0.8925], ["Se", "8j", 0.204, 0.3335, 0.6118]]}}, "notes_on_the_results": {"notes": ["Through its 6 Se, Co shares edges with 6 Mn. Through their 6 Se, Mn1 and Mn3 each share edges with 6 Mn. Through its 6 Se, Mn2 shares edges with 3 Co and 3 Mn.", "The strongest bonds, judged by their lengths, form layers, and the shortest contact between those is Se–Se at 3.59 Å.", "The formation energy is relative to ferromagnetic fcc Co (lower in r²SCAN+rVV10 than its usual form), antiferromagnetic δ-Mn (lower in r²SCAN+rVV10 than its usual form) and trigonal Se.", "The MnSe₂ in the mixture lies 50 meV per atom below a measured form, which is in space group Pa-3 (COD 1010097)."]}, "run_times": {"relaxation_and_ground_state": ["The learned potential PET-OMat, first guess at the structure, which DFT may not use (18 atoms): 8 s on 4 vCPUs (AMD EPYC).", "r²SCAN+rVV10 single point, 32 runs (spin-polarised): from 14 s (18 atoms, 32 k-points) to 1.9 min (36 atoms, 72 k-points, light settings) on 16 vCPUs, summing to 19 min.", "r²SCAN+rVV10 relaxation, 7 runs (spin-polarised): from 44 s (18 atoms, 108 k-points, 5 steps) to 3.8 min (72 atoms, 64 k-points, 5 steps) on 16 vCPUs, summing to 12 min.", "r²SCAN+rVV10 single point with band energies (18 atoms, 256 k-points, bands at 192 k-points, spin-polarised): 93 s on 16 vCPUs (AMD EPYC).", "Together these used 8.7 vCPU-hours."]}}